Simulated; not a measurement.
{"formula": "PuSi2", "space_group": "P6/mmm", "property": "optical response and colour of a metal", "method": {"name": "r²SCAN", "program": "dft", "known_error": "In our tests on 21 metals, its reflectance near 633 nm missed the measured one by 4 percentage points in the median, but by 19 to 28 in copper, TiN and AuAl₂, and in an earlier test by 38 in VN."}, "notes": ["The spectrum is that of independent particles, without local fields or spin–orbit coupling. The free electrons' damping isn't calculated, but taken as 0.1 eV. The transitions between bands are smeared by 0.1 eV, and their lifetimes, which would smooth peaks and dips, are left out.", "A reflectance is a flat surface's at normal incidence, and the colour is that of its mirror reflection in daylight. They and ε are means over polarisations. The film is free-standing and has that mean ε, and the sunlight is AM1.5G. The sphere is far smaller than the wavelength, and a value for a range is a mean over photon energy.", "The lowest plasmon is taken as the first energy at which ε₁ rises through zero with an ε₂ under 2, or under 5 if that zero is sharp. The strongest peak of energy loss can lie far higher. Over 8 eV ε₁ often grazes zero, so the plasmon can be many eV wide, and another zero could have counted. Its energy hasn't been tested against measurement.", "The remaining notes are on the crystal's structure and ground state.", "A partly filled 5f shell has several states in r²SCAN, and a calculation can end in one that is up to 0.1 eV per atom above the lowest, with another gap and another ranking of the magnetic orders. In our tests, r²SCAN's volumes for metals with moments on plutonium ran from 6% too small to 10% too large.", "The ground state's moments on plutonium are the spins alone, without the orbital moments that spin–orbit coupling brings. The real moments on plutonium, and their order, may be quite different, and in many such metals they vanish.", "DFT can miss strong correlation in the 5f bands of plutonium, so the real states at the Fermi level may be quite different.", "r²SCAN can give a metal moments that are too large, or that the real one lacks, and can choose the wrong order."], "caution": "Some of these results are doubtful; see the notes after them.", "structure": {"cell": {"a": 4.022, "c": 4.021}, "sites": [["Pu", "1a", 0, 0, 0], ["Si", "2d", "1/3", "2/3", 0.5]], "relaxed_in": "r²SCAN", "starting_structure": "a calculated one from the Materials Project"}, "values": {"unscreened_plasma_energy_of_free_electrons_eV": 2.02, "polarisation_of_plasmon_and_onset": "across c", "lowest_plasmon_eV": 16.04, "interband_onset_eV": null, "reflectance_percent": {"450 nm": 56, "550 nm": 57, "633 nm": 60, "650 nm": 60}, "permittivity_at_633_nm": {"ε1": -0.98, "ε2": 31}, "interband_ε2": {"0.5 eV": 48, "0.75 eV": 49, "1 eV": 39, "1.25 eV": 33, "1.5 eV": 34, "2 eV": 30, "3 eV": 14, "5 eV": 13}, "plasmonic_quality_−ε1/ε2_at_633_nm": 0.03, "colour_CIELAB": {"L*": 81, "a*": 2, "b*": 2, "C*": 3}, "sunlight_absorbed_by_an_opaque_piece_percent": 42, "daylight_through_a_10_nm_film_percent": 19, "width_of_hyperbolic_range_eV": null, "absorption_of_a_small_sphere_in_water_um2_per_um3": {"400 to 700 nm": 13, "700 to 1350 nm": 3.5}, "mean_interband_ε2_from_800_to_2500_nm": 41}, "ground_state": {"method": "r²SCAN", "program": "dft", "energy_above_hull_meV_per_atom": 0, "magnetic_order": "antiferromagnetic", "kind_of_order_is_decided_in_this_method": false}, "notes_on_the_results": {"notes": ["The free electrons' plasma energy is 2.02 eV (2.2 across c and 1.7 along c). The plasmon is given for light polarised across c, where the crystal conducts best. That polarisation's ε₁ first rises through zero at 0.25 eV, but with an ε₂ of 91 that is too damped to count as a plasmon. The lowest zero that is sharp, or has little loss, is the plasmon at 16.04 eV.", "For light polarised across c, the ε₂ of the transitions between bands is already over 1 at 0.3 eV, the lowest energy that is looked at, so no onset is given. A clear window, in which it stays under 1 just above the plasmon, is looked for only where the plasmon lies under 5 eV.", "At 633 nm, by axis, ε is −2.9 + 35i across c and 2.8 + 21i along c. Depending on the polarisation, it reflects 64% across c and 52% along c, a contrast of 12 points.", "The absorption of a small sphere of it in water has no strong, clear peak between 0.5 and 5 eV, but rises to 39 μm² per μm³ by 5 eV. The sphere's plasmon needs ε₁ near −3.5 and a small ε₂.", "From 1.79 eV to 2.85 eV, ε₁ is negative for one polarisation and positive for another, and that is the widest of several such stretches. But to count as hyperbolic it has to be larger in size than ε₂ in both, and no such range is 0.05 eV wide. Within that stretch it comes nearest at 2.30 eV, where ε is −6.8 + 22i across c and 5.7 + 16i along c.", "These are the figures of the magnetic order that is given, and can change much with that order. The plasma energy and colour can be far off if the moments are false. Correlation, which makes the electrons of a narrow f band heavier, is left out, so the real plasma energies are probably lower. Its magnetic order, with its orbitals, has less symmetry than the structure, and so adds to any difference between polarisations. Domains, or warmth, would average that part out. r²SCAN misplaces the f levels of Pu, so the transitions from or to them are unreliable.", "The order of its spins splits polarisations that the structure makes alike, so its contrast between polarisations and any hyperbolic range may owe something to that order, and aren't given as values.", "The remaining notes are on the crystal's structure and ground state.", "In its magnetic order, a distortion strains the crystal by up to 0.3%, which is averaged out in the structure that is given.", "Spin–orbit coupling takes the ground state's density of states at the Fermi level from 0.42 to 0.52 per eV per atom.", "Its orders lie further apart than couplings of spins could put them, mostly by their fillings of the 5f orbitals, so the order is in doubt."]}, "run_times": {"this_property": ["r²SCAN single point with independent-particle optics (6 atoms, 720 k-points, 58 empty bands, spin-polarised): 50 min on 4 vCPUs (AMD EPYC)."]}}